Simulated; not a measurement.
{"compound": "Mo2(iPr-amd)2(OAc)2", "formula": "C20H40Mo2N4O4", "g_per_mol": 592.5, "ligands_with_charges_guessed_from_their_bond_lengths": {"iPr-amd": "CC(C)N=C(C)[N-]C(C)C, bound by 2 N to 2 metal atoms", "OAc": "CC(=O)[O-], bound by 2 O to 2 metal atoms"}, "crystal": "The start is a measured structure (at 150 K, Brown et al., 2008, doi:10.1039/b715258b; COD 7003288). As it's used here, it's in P-1 and is made of molecules, with 1 C20H40Mo2N4O4 in a primitive cell.", "method": "Plane-wave PAW DFT in VASP 6.6.1, at 520 eV, without spin–orbit coupling. rev-vdW-DF2 relaxed the crystal, with its cell and in its starting symmetry unless a mode at Γ proved clearly unstable, and the free molecule. r²SCAN-D4, r²SCAN+rVV10 and, in all but the dearest crystals, PBE0-D4 are single points on those structures. The compound is taken to stay this crystal and to evaporate whole: melting, other crystal forms, the loss of a ligand and decomposition weren't calculated, so a value doesn't show that it can be sublimed. Each molecule is in a cube that keeps it over 9 Å from its images, with a dipole correction. The crystal's k-mesh is 2×2×2 for its energies, in a primitive cell of 8.2×9.0×9.5 Å. PBE0's exact exchange is cut off at 7 Å in both phases. No other size of molecule was tried in the vapour. Its vibrations weren't calculated, so it has no vapour pressure, and the crystal's stability is untested.", "known_errors": ["In a check against measurements, rev-vdW-DF2 met our marks for enthalpies and temperatures, but missed our mark for changes between like compounds. They're mostly halides, carbonyls, cyclopentadienyls and β-diketonates, with no amide or alkoxide. Some vibrations, single points and gases' shapes were redone after its first scores.", "On 69 measured crystals the enthalpy's mean error was 13% in rev-vdW-DF2, 13% in r²SCAN-D4, 19% in r²SCAN+rVV10 and 11% in PBE0-D4, with biases of +8%, +3%, +17% and +3%. Part of that is the measurements', as two of one compound differ by 13% on average, in the 39 that have several. In rev-vdW-DF2 the change between 92 like pairs was off by 14 kJ/mol (81% of its mean size), with the right sign in 40 of the 53 changes of 10 kJ/mol or more.", "On 29, the kelvins at which a measured pressure is reached were off by 8%, 12%, 8% and 12%, in that order of methods, and the pressures by a mean 1.0, 1.6, 1.0 and 1.7 powers of ten. For the 16 metal-organics, hypothetical packings included, log10 of the calculated pressure over the measured one averaged +1.2, +1.9, +0.1 and +2.4, and 9 M(acac)3's entropies of sublimation were 12 to 20% too high, which r²SCAN+rVV10's high enthalpies offset.", "Hypothetical packings were off by 24% in 25 enthalpies and 15% in 6 temperatures, in rev-vdW-DF2. The worst temperature, ZrBr4's, was off by -44%.", "A second DFT program, our DFT code, repeated 44 early crystals' static energies on the same structures. It differed by a mean 1.5% in r²SCAN+rVV10, but was always lower in rev-vdW-DF2: by 4 to 7% for compounds with carbon, and by up to 18% for halides.", "In small crystals, 680 eV (six tested) or finer grids (five) moved the static energies by 0.6% at most. Another 3 Å on the least vacuum and the mesh's least repeat (eleven) moved them by up to 0.3%, or 2% in SbI3. A larger cell for the vibrations moved six crystals' entropies by up to 1.6%, and their lowest optical modes by up to 7%, but in 39 whose first cell had forces of over 0.04 eV/Å it moved the entropy by up to 6%, and in 17 of those a low mode by 10 to 58%. ", "For a random 30 early molecules of over 35 atoms, a longer search of the gas's shapes, from another seed, gained at most 0.6 kJ/mol (0.3% of the static energy). "], "spin": {"net_unpaired_electrons": "0", "about": "The lowest that was found in r²SCAN, for the molecule in its starting shape. It's held in both phases, with the crystal's molecules parallel. The others may differ in a metal's own spin, and so needn't be a ladder of couplings. The monomer's spin was chosen separately.", "others_in_kJ_per_mol_above_it": {"2": 146, "4": 467, "6": 780}}, "sublimation": [{"change": "Mo2(iPr-amd)2(OAc)2, crystal → Mo2(iPr-amd)2(OAc)2, gas", "static_energy_kJ_per_mol": {"rev-vdW-DF2": 171.5, "r²SCAN-D4": 157.3, "r²SCAN+rVV10": 183.9, "PBE0-D4": 145.2, "range": "38.7 kJ/mol, 24% of their mean size"}, "enthalpy_at_298_K_kJ_per_mol_guessed_as_2RT_less": {"rev-vdW-DF2": 166.6, "r²SCAN-D4": 152.4, "r²SCAN+rVV10": 178.9, "PBE0-D4": 140.2, "range": "38.7 kJ/mol, 24% of their mean size"}}, {"change": "1/2 Mo2(iPr-amd)2(OAc)2, crystal → MoC10H20N2O2 (the monomer), gas", "static_energy_kJ_per_mol": {"rev-vdW-DF2": 414.2, "r²SCAN-D4": 345.5, "r²SCAN+rVV10": 364.8, "PBE0-D4": 302.5, "range": "111.7 kJ/mol, 31% of their mean size"}, "enthalpy_at_298_K_kJ_per_mol_guessed_as_2RT_less": {"rev-vdW-DF2": 409.3, "r²SCAN-D4": 340.5, "r²SCAN+rVV10": 359.8, "PBE0-D4": 297.5, "range": "111.8 kJ/mol, 32% of their mean size"}}], "parts_of_the_first_static_energy_kJ_per_mol": {"parting_the_rigid_molecules_in_rev-vdW-DF2": 180.6, "their_relaxing_in_the_gas_in_rev-vdW-DF2": -9.1, "the_D4_term_of_r²SCAN-D4": 108.6, "the_D4_term_of_PBE0-D4": 176.6}, "in_rev-vdW-DF2": {"mean_bonds_Å": {"measured": {"Mo–O": 2.134, "Mo–N": 2.14, "Mo to Mo (bridged, and perhaps no bond)": 2.069}, "relaxed_crystal": {"Mo–O": 2.121, "Mo–N": 2.134, "Mo to Mo (bridged, and perhaps no bond)": 2.091}, "gas": {"Mo–O": 2.113, "Mo–N": 2.134, "Mo to Mo (bridged, and perhaps no bond)": 2.091}}, "crystal": {"density_g_per_cm3": 1.666, "short_contacts_between_molecules_Å": {"N···H": 2.56, "C···H": 2.72, "H···H": 2.21}, "space_group": "P-1", "hall_symbol": "-P 1", "cell_Å_and_degrees": [8.195, 8.978, 9.468, 68.764, 76.968, 65.942], "fractional_sites": "Mo 0.4736 0.0893 0.8924; O 0.2664 0.2739 0.9881; O 0.3244 0.0797 0.2178; N 0.6615 0.1956 0.8968; N 0.7166 0.0028 0.1348; C 0.2345 0.2286 0.1339; C 0.7475 0.1355 0.0229; C 0.0898 0.3508 0.2105; C 0.8726 0.2148 0.0355; C 0.7023 0.3066 0.6171; C 0.5453 0.5095 0.7735; C 0.8010 0.7494 0.3590; C 0.7169 0.0419 0.3821; C 0.6921 0.3376 0.7682; C 0.8055 0.9296 0.2766; H 0.9971 0.4566 0.1302; H 0.1523 0.4046 0.2619; H 0.0145 0.2817 0.3037; H 0.9340 0.1506 0.1433; H 0.8004 0.3512 0.0273; H 0.9840 0.2069 0.9450; H 0.8047 0.1817 0.6133; H 0.7344 0.4084 0.5210; H 0.5726 0.3083 0.5997; H 0.5438 0.5393 0.8771; H 0.4123 0.5065 0.7725; H 0.5657 0.6145 0.6744; H 0.8532 0.6684 0.2832; H 0.8824 0.6870 0.4569; H 0.6624 0.7556 0.4040; H 0.7348 0.1661 0.3329; H 0.5716 0.0671 0.4000; H 0.7712 0.9783 0.4941; H 0.8225 0.3436 0.7732; H 0.9486 0.9161 0.2488"}, "gas": {"Mo2(iPr-amd)2(OAc)2": {"search": "The learned potential OrbMol-v2 relaxed 40 shaken starts, with any groups turned, and no other isomer tried. DFT relaxed the shape that it has in the crystal's start, and the potential's lowest. The second ended lower, by 1.1 kJ/mol.", "ligand_atoms_at_bonding_distance": "Mo has 2 N and 2 O (×2)", "dipole_D": 0.0, "structure_Å": "Mo 0.213 -1.001 -0.214; Mo -0.213 1.001 0.214; O 1.476 -0.461 -1.822; O 1.020 1.689 -1.356; O -1.020 -1.689 1.356; O -1.476 0.461 1.822; N 1.891 -1.029 1.103; N 1.434 1.174 1.561; N -1.434 -1.174 -1.561; N -1.891 1.029 -1.103; C 1.623 0.794 -2.056; C -1.623 -0.794 2.056; C 2.203 0.091 1.780; C -2.203 -0.091 -1.780; C 2.547 1.237 -3.156; C -2.547 -1.237 3.156; C 3.375 0.107 2.740; C -3.375 -0.107 -2.740; C 1.963 -3.099 2.454; C 2.776 -3.074 0.063; C 0.590 3.412 2.121; C 2.963 3.108 1.350; C -0.590 -3.412 -2.121; C -2.963 -3.108 -1.350; C -1.963 3.099 -2.454; C -2.776 3.074 -0.063; C 2.643 -2.268 1.357; C 1.801 2.479 2.130; C -1.801 -2.479 -2.130; C -2.643 2.268 -1.357; H 2.728 0.418 -3.862; H 3.513 1.543 -2.720; H 2.129 2.109 -3.677; H -2.728 -0.418 3.862; H -3.513 -1.543 2.720; H -2.129 -2.109 3.677; H 4.332 0.010 2.200; H 3.316 -0.731 3.450; H 3.420 1.032 3.323; H -3.420 -1.032 -3.323; H -4.332 -0.010 -2.200; H -3.316 0.731 -3.450; H 1.879 -2.528 3.392; H 2.531 -4.020 2.658; H 0.943 -3.372 2.141; H 3.224 -2.468 -0.737; H 1.790 -3.424 -0.287; H 3.400 -3.966 0.230; H -0.274 2.953 2.626; H 0.832 4.357 2.631; H 0.303 3.667 1.085; H 2.671 3.229 0.295; H 3.224 4.097 1.760; H 3.862 2.475 1.383; H -0.303 -3.667 -1.085; H 0.274 -2.953 -2.626; H -0.832 -4.357 -2.631; H -3.862 -2.475 -1.383; H -2.671 -3.229 -0.295; H -3.224 -4.097 -1.760; H -1.879 2.528 -3.392; H -2.531 4.020 -2.658; H -0.943 3.372 -2.141; H -3.224 2.468 0.737; H -1.790 3.424 0.287; H -3.400 3.966 -0.230; H 3.669 -2.024 1.686; H 2.099 2.361 3.190; H -2.099 -2.361 -3.190; H -3.669 2.024 -1.686"}, "MoC10H20N2O2 (the monomer)": {"search": "The learned potential OrbMol-v2 relaxed 40 shaken starts, with its groups turned and its ligands swung about the metal. DFT relaxed the shape that it has in the crystal's start, and the potential's lowest. The second ended lower, by 0.4 kJ/mol. A longer search with the potential, from another seed, then proposed a form. DFT relaxed that, which gained under 0.3 kJ/mol, if anything.", "net_unpaired_electrons": 4, "ligand_atoms_at_bonding_distance": "Mo has 2 N and 2 O", "dipole_D_in_r²SCAN": 2.03, "structure_Å": "Mo 0.278 0.263 -0.417; O 2.141 0.594 -1.513; O 0.341 1.761 -2.015; N 0.251 -1.188 1.145; N -1.558 -0.060 0.628; C 1.582 1.502 -2.234; C -1.042 -0.993 1.440; C 2.362 2.251 -3.271; C -1.781 -1.717 2.531; C 2.519 -1.674 1.870; C 1.062 -3.493 0.895; C -2.915 1.621 1.809; C -3.303 1.066 -0.625; C 1.093 -2.212 1.740; C -2.886 0.520 0.740; H 2.898 3.080 -2.782; H 3.110 1.593 -3.732; H 1.689 2.672 -4.028; H -1.655 -2.805 2.434; H -2.852 -1.487 2.512; H -1.385 -1.428 3.519; H 2.540 -0.775 2.504; H 3.185 -2.431 2.310; H 2.912 -1.401 0.877; H 0.037 -3.883 0.802; H 1.437 -3.280 -0.118; H 1.693 -4.278 1.342; H -2.629 1.224 2.796; H -3.920 2.065 1.892; H -2.202 2.418 1.543; H -3.304 0.268 -1.381; H -2.598 1.846 -0.955; H -4.311 1.506 -0.578; H 0.719 -2.452 2.755; H -3.612 -0.267 1.028"}}}, "run_times": ["r²SCAN single point on a molecule, to choose its spin, in VASP, 5 runs (70 atoms): 64 to 586 s each on 32 vCPUs (AMD EPYC).", "rev-vdW-DF2 relaxation of a crystal and its cell in VASP (70 atoms): 907 s on 16 vCPUs (AMD EPYC).", "single points on a crystal, up to r²SCAN+rVV10, in VASP (70 atoms): 276 s on 16 vCPUs (AMD EPYC).", "single points on a crystal, up to PBE0, in VASP (70 atoms): 2,523 s on 16 vCPUs (AMD EPYC).", "rev-vdW-DF2 single point on a molecule in its crystal's shape, in VASP (70 atoms): 185 s on 32 vCPUs (AMD EPYC).", "a search of a molecule's shapes, with the learned potential OrbMol-v2, 3 runs (35 to 70 atoms): 131 to 277 s each on 8 vCPUs (Intel Xeon).", "rev-vdW-DF2 relaxation of a molecule in VASP, 2 runs (70 atoms): 1,537 to 1,573 s each on 32 vCPUs (AMD EPYC).", "single points on a molecule, up to r²SCAN+rVV10, in VASP (70 atoms): 399 s on 32 vCPUs (AMD EPYC).", "single points on a molecule, up to PBE0, in VASP (70 atoms): 341 s on 32 vCPUs (Intel Xeon).", "r²SCAN single point on a molecule, to choose its spin, in VASP, 3 runs (35 atoms): 69 to 288 s each on 16 vCPUs (AMD EPYC, Intel Xeon).", "rev-vdW-DF2 relaxation of a molecule in VASP, 3 runs (35 atoms): 2,733 to 3,706 s each on 16 vCPUs (AMD EPYC, Intel Xeon).", "single points on a molecule, up to r²SCAN+rVV10, in VASP (35 atoms): 6,845 s on 16 vCPUs (Intel Xeon).", "single points on a molecule, up to PBE0, in VASP (35 atoms): 3,076 s on 16 vCPUs (AMD EPYC)."]}